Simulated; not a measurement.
{"formula": "TlFe2Br8", "space_group": "C2/m", "property": "effective masses", "method": {"name": "r²SCAN+U+rVV10 without spin–orbit coupling or phonons, as the bare bands' conductivity masses, averaged over each edge's carriers at 300 K", "program": "The DFT code and BoltzTraP2 26.3.1"}, "notes": ["A carrier's mass is the harmonic mean over directions.", "The distance to the next band is the least at one k-point, among the states within 0.1 eV of the edge.", "The moments are held in their order, which a real crystal may have lost at 300 K. Another order, even of nearly the same energy, can halve or double a heavy mass.", "These masses can depend strongly on the U, and with the same U two codes differed by a quarter in one of our tests. Real carriers in such a crystal may hop as small polarons, which are left out.", "The remaining notes are on the crystal's structure and ground state.", "In our tests on five chlorides and bromides, the gap in r²SCAN with a U was up to 1.5 eV too narrow.", "r²SCAN+U+rVV10 can choose the wrong magnetic order, or give one to a crystal that really has none."], "caution": "Some of these results are doubtful; see the notes after them.", "structure": {"cell": {"a": 13.702, "b": 7.89, "c": 6.671, "beta": 97.6}, "sites": [["Tl", "2a", 0, 0, 0], ["Fe", "4i", 0.1882, 0, 0.6359], ["Br", "4i", 0.1826, 0, 0.2795], ["Br", "4i", 0.3527, 0, 0.7654], ["Br", "8j", 0.0993, 0.2334, 0.7465]], "relaxed_in": "r²SCAN+U+rVV10 (U = 2.5 eV on Fe)", "starting_structure": "a calculated one from the Alexandria database"}, "values": {"electron_mass_mₑ": 5.8, "electron_masses_by_direction_mₑ": {"at 2° from [10−1]": 3.5, "at 26° from the normal to the ab plane": 7.2, "along b": 10}, "electron_density_of_states_mass_mₑ": 4.4, "effective_density_of_conduction_states_at_300_K_per_cm3": 2.3e+20, "distance_to_the_next_conduction_band_of_its_spin_eV": 0.7, "hole_mass_mₑ": 3.1, "hole_masses_by_direction_mₑ": {"at 6° from c": 1.5, "at 6° from the normal to the bc plane": 5.9, "along b": 6.9}, "hole_density_of_states_mass_mₑ": 4.5, "effective_density_of_valence_states_at_300_K_per_cm3": 2.4e+20, "distance_to_the_next_valence_band_of_its_spin_eV": 0.69}, "ground_state": {"method": "r²SCAN+U+rVV10", "program": "dft", "energy_above_hull_meV_per_atom": 71, "magnetic_order": "antiferromagnetic"}, "notes_on_the_results": {"notes": ["The gap of these bands, 0.48 eV, is well under HSE06's, 0.87, but HSE06 can overstate the gaps of such compounds, so either may be the nearer.", "The real crystal may be a metal, without these band edges.", "The magnetic cell is twice as large as the crystal's primitive cell. That folds the bands, so the next band can be the same one, brought from another wavevector.", "The remaining notes are on the crystal's structure and ground state.", "The crystal's relaxation moved far from the starting structure."], "on_the_method": {"known_error": "We have no test on magnets or on bands as narrow as its electrons' and holes', whose masses depend strongly on the functional and the U, and whose real carriers often hop as small polarons."}}, "run_times": {"this_property": ["r²SCAN+U+rVV10 single point with band energies, 5 runs (22 atoms, 60 k-points, spin-polarised): from 29 s (bands at 28 k-points) to 3.9 min (bands at 320 k-points) on 16 vCPUs (Intel Xeon), summing to 12 min.", "BoltzTraP2, band interpolation and Boltzmann transport (22 atoms, 4 bands, 339 irreducible k-points): 2 s on 4 vCPUs (AMD EPYC).", "Together these used 3.2 vCPU-hours."]}}